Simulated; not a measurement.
{"formula": "Mg2Pt5Si3", "space_group": "Cmc2_1", "property": "Bader charges", "method": {"name": "r²SCAN, with Bader's analysis of the density", "program": "our DFT code", "known_error": "In our tests on over 100 crystals, our DFT code's and VASP's mean charges of an element differed by 0.01 e in the median, and by about 0.3 e at most, in perchlorates, where our DFT code's match a calculation with all the electrons."}, "notes": ["Sites are numbered by element in the order of the structure's list, and are given only where an element's atoms differ by 0.05 e or more.", "A Bader charge is not an oxidation state: in a salt it's usually smaller, and in an alloy it also counts how the atoms share the space.", "Our own script averages the atoms' charges, and gives any maximum of the density on a bond between two like atoms of a non-metal or metalloid to those atoms.", "Electrons between the atoms, as in an electride, count as an atom's unless the density has a maximum there.", "The values leave out spin–orbit coupling."], "structure": {"cell": {"a": 3.937, "b": 23.729, "c": 6.527}, "sites": [["Mg", "4a", 0, 0.0211, 0], ["Mg", "4a", 0, 0.3193, 0.1078], ["Pt", "4a", 0, 0.1, 0.6097], ["Pt", "4a", 0, 0.2028, 0.8944], ["Pt", "4a", 0, 0.2115, 0.3367], ["Pt", "4a", 0, 0.3817, 0.4864], ["Pt", "4a", 0, 0.4525, 0.8319], ["Si", "4a", 0, 0.1146, 0.2351], ["Si", "4a", 0, 0.2765, 0.6233], ["Si", "4a", 0, 0.4534, 0.2046]], "relaxed_in": "r²SCAN", "starting_structure": "a calculated one from the Alexandria database"}, "values": {"mean_charges_e": {"Mg": 1.66, "Pt": -1.33, "Si": 1.11}, "charges_of_unlike_sites_e": {"Pt1": -1.38, "Pt2": -0.94, "Pt3": -1.68, "Pt4": -1.05, "Pt5": -1.59, "Si1": 0.99, "Si2": 1.3, "Si3": 1.04}, "mean_basin_volumes_Å3": {"Mg": 5.4, "Pt": 22.0, "Si": 10.5}}, "ground_state": {"method": "r²SCAN", "program": "our DFT code", "energy_above_hull_meV_per_atom": 56, "magnetic_order": "none"}, "run_times": {"this_property": ["Our DFT code, r²SCAN single point with Bader charges (20 atoms, 360 k-points): 74 s on 16 vCPUs (Intel Xeon)."]}}